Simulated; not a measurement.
{"formula": "Mn2Fe", "space_group": "Cm", "property": "magnetic ground state among collinear orders", "method": {"name": "r²SCAN", "program": "dft", "known_error": "On metals of V to Ni other than oxides and halides in our tests, it told rightly whether a magnet has a net moment or is an antiferromagnet in 82 of 96, made strong magnets' net moments 14% too large on average, and gave moments to 13 of 22 that have no magnetic order. Its competing phases and elements may have used any of our builds. Put on one zero, their energies agreed within 0.13 meV per atom in nine of ten, but about one magnetic run in fifty ended in another state."}, "notes": ["The moments are spins alone, and a site's is that within a sphere whose radius is about 0.4 of its atom's shortest bond.", "A label such as Mn1 counts that element's sites, in the structure's order.", "r²SCAN puts the magnetic metals Cr, Fe and Co too low in energy beside many of their compounds, so one that has been made can seem unstable, most of all where that element is among its competing phases.", "Plain r²SCAN's moments in the antiferromagnetic metals that we tested were about right where the measured ones are large, but 1 to 2 μB too high where those are about 2 μB or less. Plain r²SCAN also gives moments, small or large, to many metals that have no magnetic order.", "r²SCAN's large moments on Mn made several metals' volumes over 5% too large in our tests."], "caution": "Some of these results are doubtful; see the notes after them.", "structure": {"cell": {"a": 8.969, "b": 3.197, "c": 5.713, "beta": 108.33}, "sites": [["Mn", "2a", 0, 0, 0], ["Mn", "2a", 0.0034, 0, 0.5067], ["Mn", "2a", 0.3364, 0, 0.6762], ["Mn", "2a", 0.6724, 0, 0.3535], ["Fe", "2a", 0.3251, 0, 0.1591], ["Fe", "2a", 0.6728, 0, 0.8613]], "relaxed_in": "r²SCAN", "starting_structure": "a calculated one from the Alexandria database"}, "values": {"magnetic_order": "antiferromagnetic", "kind_of_order_is_decided_in_this_method": true, "net_moment_μB_per_formula_unit": 0.0, "site_moments_μB": {"Mn1": [3.33, -3.33], "Mn2": [3.41, -3.41], "Mn3": [3.38, -3.38], "Mn4": [3.4, -3.4], "Fe1": [2.67, -2.67], "Fe2": [2.52, -2.52]}, "list_of_orders": [{"order": "the ground state's order (spins opposed in none of the Fe1–Fe2 pairs at 2.42 Å, all of the Mn1–Mn3 pairs at 2.53 Å, all of the Mn3–Mn4 pairs at 2.53 Å, none of the Fe1–Mn4 pairs at 2.55 Å, none of the Fe2–Mn1 pairs at 2.61 Å and none of the Fe1–Mn2 pairs at 2.61 Å)", "energy_meV_per_magnetic_atom": -54}, {"order": "spins opposed in none of the Fe1–Fe2 pairs at 2.42 Å, none of the Mn1–Mn3 pairs at 2.53 Å, all of the Mn3–Mn4 pairs at 2.53 Å, none of the Fe1–Mn4 pairs at 2.55 Å, all of the Fe2–Mn1 pairs at 2.61 Å and none of the Fe1–Mn2 pairs at 2.61 Å", "energy_meV_per_magnetic_atom": -28}, {"order": "spins opposed in none of the Fe1–Fe2 pairs at 2.42 Å, all of the Mn1–Mn3 pairs at 2.53 Å, all of the Mn3–Mn4 pairs at 2.53 Å, none of the Fe1–Mn4 pairs at 2.55 Å, all of the Fe2–Mn1 pairs at 2.61 Å and all of the Fe1–Mn2 pairs at 2.61 Å", "energy_meV_per_magnetic_atom": -21}, {"order": "spins opposed in none of the Fe1–Fe2 pairs at 2.42 Å, all of the Mn1–Mn3 pairs at 2.53 Å, all of the Mn3–Mn4 pairs at 2.53 Å, none of the Fe1–Mn4 pairs at 2.55 Å, none of the Fe2–Mn1 pairs at 2.61 Å and all of the Fe1–Mn2 pairs at 2.61 Å", "energy_meV_per_magnetic_atom": 0}, {"order": "spins opposed in all of the Fe1–Fe2 pairs at 2.42 Å, all of the Mn1–Mn3 pairs at 2.53 Å, all of the Mn3–Mn4 pairs at 2.53 Å, none of the Fe1–Mn4 pairs at 2.55 Å, all of the Fe2–Mn1 pairs at 2.61 Å and all of the Fe1–Mn2 pairs at 2.61 Å", "energy_meV_per_magnetic_atom": 17.1}, {"order": "Fe opposed to Mn (spins opposed in none of the Fe1–Fe2 pairs at 2.42 Å, none of the Mn1–Mn3 pairs at 2.53 Å, none of the Mn3–Mn4 pairs at 2.53 Å, all of the Fe1–Mn4 pairs at 2.55 Å, all of the Fe2–Mn1 pairs at 2.61 Å and all of the Fe1–Mn2 pairs at 2.61 Å)", "energy_meV_per_magnetic_atom": 164}]}, "ground_state": {"method": "r²SCAN", "program": "dft", "energy_above_hull_meV_per_atom": 51}, "notes_on_the_results": {"notes": ["By their coarse meshes of k-points, the list's energies can be several meV off.", "The crystal's relaxation moved far from the starting structure.", "Spins are parallel out to 2.42 Å, and opposed in all of the Mn3–Mn4 pairs at 2.53 Å and in all of the Mn1–Mn3 pairs at 2.53 Å.", "This is the lowest state found from 53 collinear starts. The list's distances and energies, per Mn or Fe atom, are from rougher runs with fewer k-points, on the structure relaxed from parallel spins. With the two compared states relaxed and with the full k-points, this state lies 75 meV per Mn or Fe atom below the state that parallel spins led to. Some spins of a parallel start turned over by themselves, so there is no relaxed parallel state to compare with. The list leaves out further states, from −9.8 up."]}}